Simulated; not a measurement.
{"formula": "PdSnF6", "space_group": "R-3", "property": "band gap and magnetic moments under pressure", "method": {"name": "r²SCAN, from cells of slightly less and more volume with the shape and atoms relaxed, at 0 K", "program": "dft", "known_error": "In our tests of r²SCAN on nine mostly stiff crystals without moments, the gap's dE/d ln V was on average 1.0 eV from the measured one and its dE/dP 7 meV per GPa, though a soft crystal's error per GPa can be many times that, and those tests say nothing of a magnet's slopes."}, "notes": ["The slopes leave out spin–orbit coupling, which can change them.", "The remaining notes are on the crystal's structure and ground state.", "r²SCAN can choose the wrong magnetic order, or give one to a crystal that really has none."], "caution": "Some of these results are doubtful; see the notes after them.", "structure": {"cell": {"a": 5.182, "c": 14.554}, "sites": [["Pd", "3a", 0, 0, 0], ["Sn", "3b", 0, 0, 0.5], ["F", "18f", 0.0182, 0.3605, 0.2454]], "relaxed_in": "r²SCAN", "starting_structure": "a calculated one, made by putting other elements into a structure from the Materials Project or the Crystallography Open Database and relaxing it with the learned potential PET-OMat"}, "values": {"gap_slope_with_pressure_meV_per_GPa": 27.4, "gap_slope_with_log_volume_eV": -0.66, "least_direct_gap_slope_with_log_volume_eV": -0.77, "log_moment_slope_with_log_volume": -0.05, "hydrostatic_bulk_modulus_GPa": 24.2}, "ground_state": {"method": "r²SCAN", "program": "dft", "energy_above_hull_meV_per_atom": 0, "band_gap_eV": 2.43, "band_gap_with_spin_orbit_eV": 2.35, "magnetic_order": "antiferromagnetic"}, "notes_on_the_results": {"notes": ["With 2% less and more volume (steps of 0.02 in ln V), and the shape and atoms relaxed, in the same magnetic order, the pressure changes by +0.52 and −0.45 GPa, which is a bulk modulus of 24.2 GPa. Each 1% of volume changes a by 0.53% and c by −0.06%.", "The r²SCAN gap changes by +12 meV when squeezed and by −14 meV when stretched, so dE/d ln V is −0.66 eV and dE/dP is 27.4 meV per GPa.", "The least direct gap changes by +15 meV when squeezed and by −16 meV when stretched, so its dE/d ln V is −0.77 eV and its dE/dP is 31.7 meV per GPa.", "The integral of the spin density's size, which is 0.25 μB per atom, changes by +0.10% when squeezed and by −0.11% when stretched, so d ln m/d ln V is −0.05.", "A slope of under 1 eV in the volume is within the method's error, so even its sign is unsure.", "The remaining notes are on the crystal's structure and ground state.", "Without a U, the gap in r²SCAN of a compound with moments on an open d shell can be several times too narrow."]}, "run_times": {"this_property": ["r²SCAN relaxation in a fixed cell, 5 runs (16 atoms, 196 k-points, spin-polarised): from 13 s (1 step) to 17 s (4 steps) on 16 vCPUs (AMD EPYC), summing to 77 s.", "r²SCAN single point with band energies, 3 runs (16 atoms, 196 k-points, bands at 27 k-points, spin-polarised): 9 to 11 s each on 16 vCPUs (AMD EPYC), summing to 30 s.", "Together these used 29 vCPU-minutes."]}}